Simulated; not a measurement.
{"formula": "K2HfI2Br4", "space_group": "I4/mmm", "property": "orbital make-up of the electronic states", "method": {"name": "r²SCAN+rVV10, with Löwdin's projections of the states", "program": "our DFT code", "known_error": "In our tests on 61 crystals, our DFT code and VASP agreed within 0.05 eV on a centre and 1 point on a share nine times in ten, but another choice of orbitals often changes a share by 10 to 60% of itself, and typically moves a centre by 0.1 eV, or by 0.3 for an early metal's d and 0.7 for a metal's p."}, "notes": ["Our DFT code projects the states on free atoms' orbitals, made orthogonal by Löwdin's method, and our own script averages over energy, so counts and shares are approximate.", "A shell's centre is the mean energy of the middle 80% of its filled states, over all its element's atoms, and its marks are the means around their 10% and 90% points. Its count includes its share of the bonds, so a formally empty shell has one too.", "Energies are from the valence-band top, and states are counted down to −17 eV. A shell may have gaps between its marks, so its centre is a mean and needn't be a level. Weight in a distant band can pull a mark far out, and the centre too.", "The shares of the highest filled and the lowest empty state are means over any states that are degenerate with them. Those within 0.3 eV can differ, since a flatter band nearby can outweigh that state.", "The rest of the states lies in shells that aren't named, such as most elements' outer s, or in no orbital, as between the atoms. Most metals' empty p shells aren't projected on, so their neighbours' counts and shares take in part of that weight.", "These states are calculated without spin–orbit coupling, which would split Br 4p, Hf 5d and I 5p.", "The remaining notes are on the crystal's structure and ground state.", "The gap of a halide in r²SCAN+rVV10 is typically 25 to 35% too narrow, by our tests.", "With spin–orbit coupling a gap in r²SCAN+rVV10 is usually too narrow, so it needn't be nearer the real one than the gap without."], "values": {"filled_shells": {"K 3p": {"electrons_per_atom": 6.0, "centre_eV": -12.92, "lower_mark_eV": -13.0, "upper_mark_eV": -12.9}, "Hf 5d": {"electrons_per_atom": 2.6, "centre_eV": null, "lower_mark_eV": null, "upper_mark_eV": -1.6}, "I 5p": {"electrons_per_atom": 5.4, "centre_eV": -1.23, "lower_mark_eV": -2.7, "upper_mark_eV": -0.3}, "Br 4p": {"electrons_per_atom": 5.4, "centre_eV": -1.82, "lower_mark_eV": -3.1, "upper_mark_eV": -0.5}}, "shares_within_0.3_eV_of_the_valence_band_top_percent": {"I 5p": 54, "Br 4p": 45, "the rest": 1}, "shares_within_0.3_eV_of_the_conduction_band_bottom_percent": {"Hf 5d": 77, "Br 4p": 10, "I 5p": 5, "the rest": 8}, "shares_of_the_highest_filled_state_percent": {"I 5p": 60, "Br 4p": 39}, "shares_of_the_lowest_empty_state_percent": {"Hf 5d": 78, "Br 4p": 10, "I 5p": 5, "the rest": 7}}, "structure": {"cell": {"a": 7.452, "c": 11.371}, "sites": [["K", "4d", 0, 0.5, 0.25], ["Hf", "2a", 0, 0, 0], ["I", "4e", 0, 0, 0.252], ["Br", "8h", 0.2456, 0.2456, 0]], "relaxed_in": "r²SCAN+rVV10", "starting_structure": "a calculated one from the Alexandria database"}, "ground_state": {"method": "r²SCAN+rVV10", "program": "our DFT code", "energy_above_hull_meV_per_atom": 26, "magnetic_order": "none"}, "notes_on_the_results": {"notes": ["Part of Hf 5d lies far down, among the s bands, which pull its lower mark down to −11.0 eV, and can pull its centre too, which comes out at −3.05 eV, so neither is given as a value.", "The highest energy at which K 3p holds most of the states is −12.88 eV, and the next band begins 0.60 eV above that."]}, "run_times": {"this_property": ["Our DFT code, r²SCAN+rVV10 single point with density of states (9 atoms, 5×5×5 k-mesh, 10×10×10 k-mesh for the density of states): 26 s on 16 vCPUs (Intel Xeon)."]}}